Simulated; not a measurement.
{"material": "perovskite SrTiO₃ with 1 N for O and 1 F for O in 8 formula units, in the lowest arrangement found, stress-free", "wanted": "its permittivity, soft modes and gap, as a capacitor's dielectric", "series": ["perovskite SrTiO₃ with n times 1 N for O and 1 F for O, in the lowest arrangement found, stress-free: the share changes", "perovskite ATiO₃ with 1 N for O and 1 F for O in 8 formula units, in the lowest arrangement found, stress-free: A changes", "perovskite SrMO₃ with 1 N for O and 1 F for O in 8 formula units, in the lowest arrangement found, stress-free: M changes"], "method": "Plane-wave PAW DFT in VASP 6.6.1 (a patched build, r10), at 0 K and without spin, in a neutral periodic cell, Sr₈Ti₈O₂₂NF. It has a cutoff of 600 eV, mostly the GW potentials, a correction for Pulay stress, and 8 k-points, moved a quarter of a step off Γ. The learned potential PET-MAD relaxed all 7 distinct arrangements of the added and missing atoms. It then searched for distortions from 188 shaken starts, and PBEsol relaxed its lowest 2 minima and went on from the lowest. The arrangements had two searches, of which the second and longer favoured symmetric ones, and replaced the first only if PBEsol put it 3 meV per formula unit lower. Each functional relaxed the atoms and the lattice itself, and went on downhill wherever a vibration at Γ was unstable, alone or with a strain, whose stiffness was taken from the learned potential. So only distortions with this cell's period were tried. Force constants are by central differences: along all 117 directions in PBEsol, and along the soft and polar ones (17 in r²SCAN+rVV10 and 22 in the LDA) in the others, with PBEsol's between the rest. Optical permittivities and Born charges are by perturbation theory, which VASP doesn't have for meta-GGAs. So each permittivity that is labelled r²SCAN+rVV10 has that functional's structure and forces, but PBEsol's optical part and Born charges on that structure. For fields of 1 MV/cm, the atoms are relaxed at fixed strain under the field's forces on their zero-field Born charges, with the symmetry that the field leaves. Gaps are on a finer mesh through Γ. A hybrid's is for the r²SCAN+rVV10 structure, as PBEsol's gap there plus the hybrid's change from it on a coarse mesh. The dielectric-dependent hybrid is PBE0 with its share of exact exchange set to 1 over PBEsol's mean optical permittivity there.", "definitions": "Permittivities are relative and at fixed strain, for one domain with classical ions at 0 K, and have no part from moving walls, hopping defects or carriers. a, b and c are the conventional axes of the ideal perovskite structure, as this cell deforms them. Where it shears them, values along a, b and c are along the three perpendicular directions that lie nearest to them. A mean is a third of the trace. A numerical range is for every force constant being 0.1 eV/Å² stiffer or softer, and a permittivity is given as over a value where a direction that carries a dipole is too flat to resolve. The permittivity between two fields is the change in electric displacement over the change in field, each applied to the relaxed cell. An axis's soft mode is the lowest transverse vibration that gives at least a tenth of the ions' permittivity along it, or else the one that gives most. Where several give about a tenth, a slight change in the forces can change which that is. A negative frequency is an imaginary one. A polar distortion is one that allows a polarisation which the ions on their ideal sites wouldn't, and may be only a dopant's off-centring. Shifts are from the nearest ideal sites, less the anions' mean shift. Their polarisation has no part from the electrons, and includes that of the atoms that move around a dopant or vacancy, which isn't ferroelectricity. Space groups hold within 0.012 Å, and coordinations are Hoppe's effective ones. A cell's framework is the bonds of the cations on Ti's sites, up to 1.3 times each one's mean length. The cell counts as its phase while it keeps most of the ideal framework's bonds, gains few others, and keeps roughly its shape, so it may be tilted, distorted, or rebuilt around a dopant.", "known_errors": ["Against measurements, where the first method is judged by marks that were set beforehand. In these checks alone, a cell with any polar distortion counts as having a 1/ε of 0, since none of the measured crystals is ferroelectric.", "1/ε of titanates and KTaO₃ at room temperature, in r²SCAN+rVV10, PBEsol and the LDA: 5 values are off by a mean 46%, 61% and 32%, or with signs −43%, −61% and −12% (mark 20%). That misses. Scored again afterwards, with each polar cell's own permittivity: 5 values are off by a mean 36%, 42% and 32%, or with signs −33%, −41% and −12%.", "1/ε of rutile, titanates and BaZrO₃ under 50 K, in r²SCAN+rVV10, PBEsol and the LDA: 6 values are off by a mean 32%, 49% and 31%, or with signs −27%, −49% and −2.7% (mark 20%). That misses.", "1/ε between undoped oxides or their axes, in r²SCAN+rVV10, PBEsol and the LDA: 20 changes are off by 23%, 24% and 26% of their mean size (mark 50%); the sign is right in 20, 20 and 20 of 20 (mark 80%). That passes. Scored again afterwards, with each polar cell's own permittivity: 20 changes are off by 24%, 26% and 26% of their mean size; the sign is right in 20, 19 and 20 of 20.", "1/ε with doping or alloying, in rutile, perovskites and MgO, where Al in rutile has only a sign, in r²SCAN+rVV10, PBEsol and the LDA: 7 changes are off by 132%, 122% and 136% of their mean size (mark 50%); the sign is right in 8, 5 and 7 of 10 (mark 80%). That misses. Scored again afterwards, with each polar cell's own permittivity: 7 changes are off by 62%, 72% and 63% of their mean size; the sign is right in 8, 6 and 7 of 10.", "Whether a crystal, alloy or strained film is ferroelectric when cold, in r²SCAN+rVV10, PBEsol and the LDA: it's right in 17, 15 and 17 of 19 (mark 80%). That passes.", "SrTiO₃'s permittivity between ±1 MV/cm at room temperature, from a fit that is probably extrapolated, and which of two directions in rutile a field lowers more, in r²SCAN+rVV10, PBEsol and the LDA: 1 value is off by 39%, 54% and 17%, or with signs 39%, 54% and 17% (mark 30%); the sign is right in 1, 1 and 1 of 1 (mark 100%). That misses.", "Undoped oxides' soft modes at room temperature, in r²SCAN+rVV10, PBEsol and the LDA: 11 values are off by a mean 17%, 27% and 15%, or with signs −14%, −27% and −9% (mark 15%). That misses.", "Undoped oxides' lattice constants at room temperature, in r²SCAN+rVV10, PBEsol and the LDA: 12 values are off by a mean 0.2%, 0.3% and 1.2%, or with signs −0.2%, −0.3% and −1.2% (mark 0.5%). That passes.", "Undoped oxides' optical permittivity, which for the first method is PBEsol's on its structure, in r²SCAN+rVV10, PBEsol and the LDA: 7 values are off by a mean 15%, 16% and 15%, or with signs 15%, 16% and 15% (mark 10%). That misses.", "Undoped oxides' gaps, mostly optical ones, in HSE06, the dielectric-dependent hybrid, r²SCAN+rVV10, PBEsol and the LDA: 18 values are off by a mean 8%, 6%, 29%, 42% and 40%, or with signs −2.6%, 3.0%, −29%, −42% and −40% (mark 10%); 11 changes are off by 38%, 20%, 38%, 48% and 43% of their mean size (mark 50%); the sign is right in 10, 11, 10, 9 and 10 of 11 (mark 80%). That passes.", "Undoped SrTiO₃ is slightly ferroelectric here in r²SCAN+rVV10 and PBEsol, but not in the LDA, so a change that undoes this can raise its permittivity. The real crystal isn't polar even when cold, because of its ions' quantum motion, which is left out here.", "A ferroelectric cell's permittivity is that of one frozen domain. So a dopant or strain that makes it more polar can lower it here, and yet raise it at room temperature, by bringing the Curie point nearer. No such permittivity has a check against measurements.", "A finer k-mesh moved a soft mode's force constant by up to 0.1 eV/Å² in rutile, anatase and SrTiO₃, which is about 3% of a permittivity of 100, and 30% of one of 1,000. Equivalent axes can differ by as much. Four cases were repeated whole on finer meshes, which moved their gaps by under 1%.", "In the first 63 repeats in Quantum ESPRESSO, with other potentials, PBEsol's 1/ε differed by a median 3%. Soft crystals differed more: KTaO₃'s permittivity was about 330 here and 2,500 there, and BaO's 109 and 75.", "A doped cell is one arrangement, and not an average over them. So the arrangement, and the cell's shape, can decide the sign of a change, and of a trend with the share.", "The learned potential slightly favours polar forms. Of the first 135 cells that were searched again from another seed, two ended lower, by 1 and 4 meV per formula unit. "], "doubts": ["Some of these results are doubtful; see the notes after them."], "static_permittivity_along_a_b_c": {"r²SCAN+rVV10": [96.3, "over 240", "over 240"], "PBEsol": [82.3, 550, 276], "LDA": [278, 239, 257]}, "mean_static_permittivity": {"r²SCAN+rVV10": "over 190", "PBEsol": 302, "LDA": 258}, "principal_static_permittivities": {"r²SCAN+rVV10": [95.7, 272, "over 250"], "PBEsol": [80.7, 261, 570], "LDA": [209, 248, 317]}, "optical_permittivity_along_a_b_c": {"PBEsol on the r²SCAN+rVV10 structure": [5.98, 6.17, 6.17], "PBEsol": [5.93, 6.16, 6.13], "LDA": [6.19, 6.22, 6.22]}, "along b (the most polarisable axis in PBEsol)": {"static_permittivity's_numerical_range": {"r²SCAN+rVV10": [240, "no upper bound"], "PBEsol": [307, "no upper bound"], "LDA": [191, "no upper bound"]}, "permittivity_between_fields_of_±1_MV_per_cm": {"r²SCAN+rVV10": 174, "PBEsol": 196, "LDA": 160}, "polarisation_gained_in_each_field_uC_per_cm2": {"r²SCAN+rVV10": [17.84, 12.81], "PBEsol": [17.29, 17.16], "LDA": [15.84, 12.32]}, "energy_stored_in_each_field_J_per_cm3": {"r²SCAN+rVV10": [5.6, 5.01], "PBEsol": [5.82, 4.99], "LDA": [6.11, 5.16]}}, "soft_mode_along_a_b_c_per_cm": {"r²SCAN+rVV10": [29, 13, 13], "PBEsol": [35, 20, 91], "LDA": [80, 25, 25]}, "its_share_of_the_ions'_permittivity": {"r²SCAN+rVV10": [0.11, 0.44, 0.4], "PBEsol": [0.17, 0.52, 0.49], "LDA": [0.66, 0.14, 0.27]}, "the_cell's_lowest_and_highest_optical_vibration_per_cm": {"PBEsol": [20, 951]}, "gap_eV": {"r²SCAN+rVV10": 2.2, "PBEsol": 1.87, "LDA": 1.78, "HSE06": 3.23, "dielectric-dependent hybrid": 3.23}, "dielectric-dependent_hybrid's_share_of_exact_exchange": 0.164, "space_group": {"r²SCAN+rVV10": "P1, with a polar distortion", "PBEsol": "P1, with a polar distortion", "LDA": "P1, with a polar distortion"}, "a_b_c_A": {"r²SCAN+rVV10": [3.949, 3.885, 3.887], "PBEsol": [3.953, 3.875, 3.876], "LDA": [3.909, 3.839, 3.839]}, "angles_deg": {"r²SCAN+rVV10": [90.0, 89.9, 90.0], "PBEsol": [90.0, 89.9, 89.9], "LDA": [90.0, 89.9, 90.1]}, "volume_per_formula_unit_A3": {"r²SCAN+rVV10": 59.63, "PBEsol": 59.37, "LDA": 57.6}, "mean_polar_shift_of_Ti_along_a_b_c_A": {"r²SCAN+rVV10": [-0.062, -0.014, 0.007], "PBEsol": [-0.072, -0.004, 0.025], "LDA": [-0.032, -0.009, -0.003]}, "polarisation_of_the_ions'_shifts_by_formal_charges_uC_per_cm2": {"r²SCAN+rVV10": 9.3, "PBEsol": 11.2, "LDA": 4.9}, "mean_angle_at_the_anions_that_join_octahedra_deg": {"r²SCAN+rVV10": 171.8, "PBEsol": 169.8, "LDA": 169.9}, "what_explains_them_in_r²SCAN+rVV10": {"by_element": {"Sr": {"mean_bond_A": 2.744, "shortest_bond_A": 2.569, "coordination": 11.5, "largest_shift_A": 0.08, "mean_PBEsol_born_charge_along_a_b_c_e": [2.6, 2.52, 2.52]}, "Ti": {"mean_bond_A": 1.948, "shortest_bond_A": 1.818, "coordination": 5.8, "largest_shift_A": 0.17, "mean_PBEsol_born_charge_along_a_b_c_e": [6.42, 7.0, 7.01]}, "O": {"largest_shift_A": 0.21, "mean_PBEsol_born_charge_along_a_b_c_e": [-2.87, -3.31, -3.32]}, "N": {"largest_shift_A": 0.09, "mean_PBEsol_born_charge_along_a_b_c_e": [-6.28, -1.91, -1.91]}, "F": {"largest_shift_A": 0.11, "mean_PBEsol_born_charge_along_a_b_c_e": [-2.78, -1.37, -1.38]}}, "framework's_bonds": {"ideal": 48, "lost": 0, "new": 0}, "valence_edge": {"over_the_mean_potential_at_the_oxygen_cores_eV": 122.42, "elements'_shares": {"O": 0.68, "N": 0.24}}, "conduction_edge": {"over_the_mean_potential_at_the_oxygen_cores_eV": 124.62, "elements'_shares": {"Ti": 0.94}}}, "changes": {"from": "perovskite SrTiO₃, stress-free", "1000 over the mean static permittivity": {"r²SCAN+rVV10": 2.2, "PBEsol": 0.2, "LDA": 2.4, "methods_agree_on_the_sign": "too close to tell", "note": "In r²SCAN+rVV10 this change is only an estimate, since a direction in this cell is too flat to resolve. With a force constant of 0.02 eV/Å² there, 1000 over that cell's permittivity is 3.7, but it could be from 0 to 5.3."}, "the permittivity between fields of ±1 MV/cm along the most polarisable axis": {"r²SCAN+rVV10": -65.0, "PBEsol": -71.0, "LDA": -35.0, "methods_agree_on_the_sign": "yes"}, "the gap, in eV": {"r²SCAN+rVV10": -0.18, "PBEsol": -0.25, "LDA": -0.2, "HSE06": -0.26, "dielectric-dependent hybrid": -0.19, "methods_agree_on_the_sign": "yes"}}, "r²SCAN+rVV10_structure": {"cell_A": [[7.898, 0.002, 0.006], [0.002, 7.77, 0.0], [0.006, 0.0, 7.775]], "fractional_positions": {"Sr": "0.9967 0.0015 0.9978; 0.9976 0.0028 0.5026; 0.9966 0.4953 0.9969; 0.9969 0.4961 0.5058; 0.4959 0.0002 0.9998; 0.4976 0.0000 0.5008; 0.4958 0.4991 0.9994; 0.4976 0.4989 0.5014", "Ti": "0.2442 0.2498 0.2505; 0.2444 0.2488 0.7507; 0.2309 0.7479 0.2504; 0.2444 0.7492 0.7499; 0.7410 0.2491 0.2506; 0.7433 0.2490 0.7505; 0.7701 0.7479 0.2510; 0.7410 0.7492 0.7510", "O": "0.2532 0.2666 0.9991; 0.0040 0.2615 0.2497; 0.2484 0.0009 0.2331; 0.2525 0.2347 0.5000; 0.0038 0.2452 0.7501; 0.2579 0.0008 0.7656; 0.2580 0.7346 0.9995; 0.2709 0.5006 0.2648; 0.2615 0.7666 0.4997; 0.0039 0.7554 0.7479; 0.2479 0.5000 0.7337; 0.7537 0.2326 0.9994; 0.5032 0.2398 0.2501; 0.7555 0.0007 0.2683; 0.7537 0.2684 0.5001; 0.5038 0.2550 0.7497; 0.7487 0.0007 0.7315; 0.7461 0.7692 0.9997; 0.7334 0.5007 0.2314; 0.7421 0.7321 0.4997; 0.5030 0.7453 0.7517; 0.7586 0.5001 0.7672", "N": "0.0009 0.7390 0.2518", "F": "0.5014 0.7646 0.2473"}}, "notes_on_the_results": {"doubts": ["In r²SCAN+rVV10, PBEsol and the LDA a vibration that carries a dipole is so soft that the static permittivity along b (the most polarisable axis in PBEsol) is uncertain by more than 20%.", "The functionals differ more than twofold on the polarisation of its ions' shifts, so their static permittivities are for different states.", "In r²SCAN+rVV10 a field of 1 MV/cm seems to switch the cell to another polarisation or form, which may even lie slightly lower, so the permittivity between the fields includes that jump, and may not be reversible.", "In r²SCAN+rVV10, PBEsol and the LDA the cell is polar, so its permittivity may be a frozen ferroelectric's, and far from that at room temperature.", "In r²SCAN+rVV10, PBEsol and the LDA a vibration is so flat that the space group, and the directions of any tilts or polarisation, aren't settled."]}, "run_times": ["a search with the learned potential PET-MAD (40 atoms): 261 s on 16 vCPUs (AMD EPYC).", "a search with the learned potential PET-MAD (40 atoms): 560 s on 32 vCPUs (AMD EPYC).", "PBEsol relaxation in VASP, 6 runs (40 atoms): 124 to 1,345 s each on 32 vCPUs (AMD EPYC, Intel Xeon).", "PBEsol forces on displaced atoms in VASP, 13 runs (40 atoms): 1,099 to 2,525 s each on 32 vCPUs (AMD EPYC, Intel Xeon).", "r²SCAN+rVV10 relaxation in VASP, 7 runs (40 atoms): 572 to 1,598 s each on 32 vCPUs (AMD EPYC, Intel Xeon).", "PBEsol permittivity and Born charges by perturbation theory in VASP, 2 runs (40 atoms): 2,571 to 2,806 s each on 32 vCPUs (Intel Xeon).", "r²SCAN+rVV10 forces on displaced atoms in VASP, 7 runs (40 atoms): 840 to 1,435 s each on 32 vCPUs (AMD EPYC, Intel Xeon).", "r²SCAN+rVV10 relaxation under constant forces in VASP, 6 runs (40 atoms): 1,031 to 1,886 s each on 32 vCPUs (AMD EPYC, Intel Xeon).", "r²SCAN+rVV10 levels on a fine mesh in VASP (40 atoms): 1,050 s on 32 vCPUs (AMD EPYC).", "PBEsol relaxation under constant forces in VASP, 2 runs (40 atoms): 761 to 979 s each on 32 vCPUs (AMD EPYC, Intel Xeon).", "PBEsol levels on a fine mesh in VASP, 2 runs (40 atoms): 689 to 787 s each on 32 vCPUs (AMD EPYC).", "LDA relaxation in VASP (40 atoms): 714 s on 32 vCPUs (Intel Xeon).", "LDA forces on displaced atoms in VASP, 3 runs (40 atoms): 1,161 to 1,495 s each on 32 vCPUs (AMD EPYC).", "LDA permittivity and Born charges by perturbation theory in VASP (40 atoms): 1,984 s on 32 vCPUs (AMD EPYC).", "LDA relaxation under constant forces in VASP, 2 runs (40 atoms): 536 to 1,146 s each on 32 vCPUs (AMD EPYC).", "LDA levels on a fine mesh in VASP (40 atoms): 569 s on 32 vCPUs (AMD EPYC).", "HSE06 single point in VASP (40 atoms): 1,031 s on 32 vCPUs (Intel Xeon).", "dielectric-dependent hybrid single point in VASP (40 atoms): 763 s on 32 vCPUs (Intel Xeon)."]}